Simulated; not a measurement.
{"formula": "Na14Cd2O9", "space_group": "P-3", "property": "electric field gradients and quadrupole couplings", "method": {"name": "r²SCAN", "program": "dft", "known_error": "In our tests on 74 crystals, 83 quadrupole couplings of various elements lay typically 10% from the measured ones, and within 25% four times in five, though small ones can be far off."}, "notes": ["The gradients are for atoms at rest. Vzz is the tensor's principal value of largest size. A coupling is the size of eQVzz/h, for the isotope's tabulated quadrupole moment Q (Stone, IAEA, INDC(NDS)-0833, 2021). A site's number counts its element's sites in the structure's order.", "The remaining notes are on the crystal's structure and ground state.", "The gap of an oxide of Zn, Cd, In or tetravalent Sn in r²SCAN is often half the real one."], "caution": "Some of these results are doubtful; see the notes after them.", "values": {"sites": {"Na1": {"Vzz_1e21_V_per_m2": -0.2, "asymmetry": 0.0, "Vzz_axis": "along c (towards a neighbouring O)", "isotope": "23Na", "quadrupole_coupling_size_MHz": 0.512, "highest_NQR_line_MHz": 0.256}, "Na2": {"Vzz_1e21_V_per_m2": -1.35, "asymmetry": 0.89, "Vzz_axis": "at 17° to its shortest bond (to O)", "isotope": "23Na", "quadrupole_coupling_size_MHz": 3.4, "highest_NQR_line_MHz": 1.91}, "Na3": {"Vzz_1e21_V_per_m2": -1.15, "asymmetry": 0.95, "Vzz_axis": "at right angles to c", "isotope": "23Na", "quadrupole_coupling_size_MHz": 2.9, "highest_NQR_line_MHz": 1.66}, "Cd": {"Vzz_1e21_V_per_m2": -1.01, "asymmetry": 0.0}, "O1": {"Vzz_1e21_V_per_m2": -0.33, "asymmetry": 0.0, "isotope": "17O", "quadrupole_coupling_size_MHz": 0.205, "highest_NQR_line_MHz": 0.062}, "O2": {"Vzz_1e21_V_per_m2": 5.06, "asymmetry": 0.0, "isotope": "17O", "quadrupole_coupling_size_MHz": 3.13, "highest_NQR_line_MHz": 0.94}, "O3": {"Vzz_1e21_V_per_m2": 4.37, "asymmetry": 0.19, "isotope": "17O", "quadrupole_coupling_size_MHz": 2.71, "highest_NQR_line_MHz": 0.806}}}, "structure": {"cell": {"a": 6.728, "c": 9.374}, "sites": [["Na", "2c", 0, 0, 0.2539], ["Na", "6g", 0.0411, 0.3583, 0.0922], ["Na", "6g", 0.0609, 0.6867, 0.4094], ["Cd", "2d", "1/3", "2/3", 0.7403], ["O", "1a", 0, 0, 0], ["O", "2d", "1/3", "2/3", 0.9753], ["O", "6g", 0.0388, 0.6947, 0.6598]], "relaxed_in": "r²SCAN", "starting_structure": "a calculated one from the Materials Project"}, "ground_state": {"method": "r²SCAN", "program": "dft", "energy_above_hull_meV_per_atom": 2, "magnetic_order": "none"}, "notes_on_the_results": {"notes": ["Where the asymmetry is near 1, Vzz's sign and axis say little."]}, "run_times": {"this_property": ["r²SCAN single point with electric field gradients (25 atoms, 150 k-points): 10 s on 16 vCPUs (AMD EPYC)."]}}